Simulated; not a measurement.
{"formula": "Sc3Ni2RhSn3", "space_group": "P-62m", "property": "Mössbauer parameters", "of": {"nucleus": "119Sn"}, "method": {"name": "r²SCAN", "program": "dft", "known_error": "In our tests its isomer shifts missed 27 measured ones by 0.12 mm/s on average, and its splittings were typically a quarter off, and too large for tin(II)."}, "notes": ["The parameters are for atoms at rest. Velocities are for the γ ray of 23.87 keV. The splitting has the sign of eQVzz, for the excited level's tabulated quadrupole moment Q of −132 mb (Stone, IAEA, INDC(NDS)-0833, 2021).", "The isomer shift is against CaSnO₃ or SnO₂, from the density at the nucleus by a straight line that is fitted to the measured shifts of 27 sites. How well it ranks similar crystals hasn't been tested.", "Spin–orbit coupling is left out, which can move the gradients at and beside Sn. In our tests it moved some heavy elements' by next to nothing, and Bi's in Bi₂Se₃ by over half."], "values": {"sites": {"Sn": {"isomer_shift_mm_per_s": 1.6, "quadrupole_splitting_mm_per_s": -0.84, "Vzz_1e21_V_per_m2": 9.92, "asymmetry": 0.4, "Vzz_axis": "along c"}}}, "structure": {"cell": {"a": 7.312, "c": 3.507}, "sites": [["Sc", "3f", 0.3934, 0, 0], ["Ni", "2d", "1/3", "2/3", 0.5], ["Rh", "1a", 0, 0, 0], ["Sn", "3g", 0.719, 0, 0.5]], "relaxed_in": "r²SCAN", "starting_structure": "a calculated one from the Open Quantum Materials Database"}, "ground_state": {"method": "r²SCAN", "program": "dft", "energy_above_hull_meV_per_atom": 15, "magnetic_order": "none"}, "notes_on_the_results": {"notes": ["By Löwdin's projections, Sn's valence shell holds 1.38 s and 3.17 p electrons, of which the p orbital along the axis of Vzz holds 0.97 electrons, and the two across it 1.10 each on average. These counts move charge from anions to cations, so they compare only between sites with like neighbours, and to about 0.03 electron. In our tests an imbalance of under 0.2 electron followed the gradient poorly. In a few test crystals an s electron was worth about +3.6 mm/s of shift, and a p electron −0.4."]}, "run_times": {"this_property": ["r²SCAN single point with electric field gradients (9 atoms, 2,783 k-points): 22 s on 16 vCPUs (AMD EPYC).", "r²SCAN single point with electric field gradients (9 atoms, 1,458 k-points): 45 s on 4 vCPUs (AMD EPYC).", "r²SCAN single point (9 atoms, 686 k-points): 36 s on 4 vCPUs (Intel Xeon).", "Together these used 11 vCPU-minutes."]}}